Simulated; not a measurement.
{"material": "A stack of MoS₂, MoS₂ and WS₂, from the bottom, stacked as AbA BcB CbC", "series": ["A stack of MoS₂, MoS₂ and WS₂, from the bottom: the stacking changes"], "method": "Plane-wave PAW DFT in VASP, with static nuclei and a dipole correction, for a free-standing stack. It's relaxed in r²SCAN+rVV10 at 380 eV and 12×12 k-points, and again in each of rev-vdW-DF2, optB86b-vdW and LDA, on that method's own lattice. The layers are strained to one lattice, at which their tensions cancel, so there is no moiré. HSE06-D3(BJ) gives single points on the r²SCAN+rVV10 structures, at 350 eV and 9×9 k-points. Levels are generalised Kohn–Sham ones, on the mesh and the lines of symmetry, or for HSE06 on its mesh and at the main method's edges and valleys. Spin–orbit coupling is left out unless it's named, and starts with spin were tried in r²SCAN+rVV10. Each layer's type of structure is assumed, and it may never have been made in that form. The stacking is chosen, and keeps its threefold symmetry. It needn't be the lowest. The FFT grids are set by hand, so that compared runs share them, and VASP warns wherever one is under its accurate size.", "definitions": "A stacking's letters are its planes' sites from the bottom, with capitals for the anions and a space between layers. Two layers are parallel if the sites run the same way from the first plane of each to its second. The binding energy is against the layers alone on the same lattice, per area of one interface, and a spacing is between the facing planes of atoms. The potential's step is the electrostatic potential in the vacuum above less that below, and so is positive where the dipole points up. An electron's vacuum level is that much higher below than above. The polarisation is the dipole per area, which is ε₀ times the step. The moved electrons are those that cross the middle of a gap as the layers are put together.", "known_errors": ["Against measurements, r²SCAN+rVV10's mean absolute error, as a share of their mean, is 16% for the steps of BN's and four dichalcogenides' parallel stacks of 2 to 6 layers (chiefly Wang et al., arXiv:2108.07659, and Cao et al., arXiv:2407.20303; 14 values, mostly too low; 18% in changes between like cases, with 13 of 16 the right way; mark met); 0.3% for hexagonal layers' lattice constants, against their bulk crystals' (11 values, mostly too high; 2.2% in changes between like cases, with 53 of 53 the right way; mark met); 1.6% for the distances between layers' middles, against their bulk crystals' (13 values, mostly too high; 3.4% in changes between like cases, with 67 of 67 the right way; mark met). The marks are our own, and were set beforehand.", "r²SCAN+rVV10's steps are 10% off measured ones in bilayers and 20% in thicker stacks, for BN and dichalcogenides. It puts MoS₂'s above those of WS₂, MoSe₂ and WSe₂, where the one study of all four puts it lowest.", "The LDA has no long-range dispersion. Its binding energies in an early sample of bilayers differ from r²SCAN+rVV10's by 34% (144 cases, mostly below, and 50% at worst).", "Band edges and gaps weren't checked against measurements. These methods' gaps, HSE06's included, are usually under a free layer's quasiparticle gap."], "layers": [{"layer": "MoS₂", "structure": "trigonal prismatic (H)", "r²SCAN+rVV10": {"own_lattice_constant_A": 3.171, "strain_percent": 0.02, "size_of_its_own_step_V": 0.0}}, {"layer": "WS₂", "structure": "trigonal prismatic (H)", "r²SCAN+rVV10": {"own_lattice_constant_A": 3.173, "strain_percent": -0.04, "size_of_its_own_step_V": 0.0}}], "each_layer_against_the_one_below": ["parallel", "antiparallel"], "lattice_constant_A": {"r²SCAN+rVV10": 3.172, "rev-vdW-DF2": 3.166, "optB86b-vdW": 3.164, "LDA": 3.124}, "binding_energy_meV_per_A2": {"r²SCAN+rVV10": 22.13, "LDA": 12.82}, "spacings_from_the_bottom_A": {"r²SCAN+rVV10": [3.099, 3.128], "rev-vdW-DF2": [3.017, 3.05], "optB86b-vdW": [3.036, 3.067], "LDA": [2.892, 2.935]}, "potential's_step_mV": {"r²SCAN+rVV10": -24.3, "rev-vdW-DF2": -28.2, "optB86b-vdW": -25.4, "LDA": -43.5, "HSE06-D3(BJ)": -27.3}, "methods_agree_on_its_sign": "yes", "polarisation_pC_per_m": {"r²SCAN+rVV10": -0.215, "rev-vdW-DF2": -0.25, "optB86b-vdW": -0.225, "LDA": -0.385, "HSE06-D3(BJ)": -0.242}, "electrons_moved_up_across_each_gap_1e12_per_cm2": {"r²SCAN+rVV10": [1.7, -0.88]}, "gap_eV": {"r²SCAN+rVV10": 1.121, "rev-vdW-DF2": 1.076, "rev-vdW-DF2 with spin–orbit coupling": 1.049, "optB86b-vdW": 1.106, "LDA": 0.968, "HSE06": 1.518}, "valence_and_conduction_edges_against_the_vacuum_above_eV": {"r²SCAN+rVV10": [-5.532, -4.411], "rev-vdW-DF2": [-5.547, -4.471], "rev-vdW-DF2 with spin–orbit coupling": [-5.543, -4.494], "optB86b-vdW": [-5.518, -4.412], "LDA": [-5.453, -4.485], "HSE06": [-5.765, -4.247]}, "their_places": {"r²SCAN+rVV10": ["Γ, with 13%, 52% and 34% on the layers from the bottom", "K, with 100%, 0% and 0% on the layers from the bottom"], "rev-vdW-DF2 with spin–orbit coupling": ["Γ, with 14%, 55% and 31% on the layers from the bottom", "0.53 of the way from Γ to K, with 50%, 44% and 6% on the layers from the bottom"], "HSE06": ["Γ, with 12%, 50% and 38% on the layers from the bottom", "K, with 100%, 0% and 0% on the layers from the bottom"]}, "r²SCAN+rVV10_structure": {"cell_A": [[2.747, -1.586, 0.0], [2.747, 1.586, 0.0], [0.0, 0.0, 30.0]], "fractional_positions": {"S": "0.0000 0.0000 0.2403; 0.0000 0.0000 0.3442; 0.3333 0.3333 0.4475; 0.3333 0.3333 0.5514; 0.6667 0.6667 0.6557; 0.6667 0.6667 0.7600", "Mo": "0.3333 0.3333 0.2923; 0.6667 0.6667 0.4994", "W": "0.3333 0.3333 0.7079"}}, "run_times": ["r²SCAN+rVV10 relaxation in VASP, 8 runs (3 atoms): 49 to 117 s each on 8 vCPUs (AMD EPYC, Intel Xeon).", "r²SCAN+rVV10 relaxation in VASP, 5 runs (3 to 9 atoms): 91 to 529 s each on 16 vCPUs (AMD EPYC).", "r²SCAN+rVV10 single point and bands in VASP (9 atoms): 559 s on 16 vCPUs (AMD EPYC).", "rev-vdW-DF2 relaxation in VASP, 11 runs (3 to 9 atoms): 27 to 281 s each on 8 vCPUs (AMD EPYC, Intel Xeon).", "rev-vdW-DF2 single point and bands in VASP (9 atoms): 237 s on 16 vCPUs (AMD EPYC).", "rev-vdW-DF2 single point and bands with spin–orbit coupling in VASP (9 atoms): 614 s on 32 vCPUs (AMD EPYC).", "optB86b-vdW relaxation in VASP, 11 runs (3 to 9 atoms): 33 to 300 s each on 8 vCPUs (AMD EPYC, Intel Xeon).", "optB86b-vdW single point and bands in VASP (9 atoms): 216 s on 16 vCPUs (AMD EPYC).", "LDA relaxation in VASP, 11 runs (3 to 9 atoms): 14 to 321 s each on 8 vCPUs (AMD EPYC, Intel Xeon).", "LDA single point and bands in VASP (9 atoms): 106 s on 16 vCPUs (Intel Xeon).", "r²SCAN+rVV10 single points with spin in VASP (9 atoms): 684 s on 16 vCPUs (AMD EPYC).", "r²SCAN+rVV10 single points of the layers, together and alone, in VASP (9 atoms): 350 s on 16 vCPUs (AMD EPYC).", "HSE06-D3(BJ) single point in VASP (9 atoms): 4,348 s on 32 vCPUs (AMD EPYC)."]}